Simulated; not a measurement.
{"formula": "C12H12Br2CuN2", "space_group": "C2/c", "property": "relaxed structure and formation energy", "method": {"name": "r²SCAN+rVV10", "program": "dft", "known_error": "On molecular and organic crystals with hydrogen in our tests, none with a Hubbard U, it put 14 formation energies 0.1 eV per atom below their measured enthalpies, and made volumes 5% too small, on average. Its competing phases and elements may have used any of our builds. Put on one zero, their energies agreed within 0.13 meV per atom in nine of ten, but about one magnetic run in fifty ended in another state."}, "notes": ["The hull is built from a list of measured and predicted phases of these elements, in the same method. Most of those were relaxed by a learned potential and then loosely by DFT, which in a few left the potential's cell as it was.", "In our tests the cohesive energies of 22 transition metals missed by 0.4 eV per atom on average, and a compound carries its elements' errors in proportion.", "The formation energy leaves out zero-point energy, which matters with so much hydrogen.", "An organic compound can lie far above the hull and still keep, since its bonds change only over high barriers.", "The groups are judged by their atoms' distances, and leave out bonds to metals.", "A label such as H1 counts that element's sites, in the structure's order.", "The formation energy is relative to N₂ molecules, H₂ molecules, fcc Cu, graphite and solid Br₂.", "Our list of phases has no other structure of this formula, so none was compared.", "r²SCAN binds monovalent Cu in halides too weakly against divalent Cu and the metal, by 0.3 to 0.5 eV for each Cu atom in our tests against measurement. So it makes the real CuCl, CuBr and CuI unstable, and halides with less Cu too stable.", "Without a U, the gap in r²SCAN+rVV10 of a compound with moments on an open d shell can be several times too narrow.", "r²SCAN+rVV10 can choose the wrong magnetic order, or give one to a crystal that really has none."], "caution": "Some of these results are doubtful; see the notes after them.", "structure": {"cell": {"a": 18.118, "b": 9.776, "c": 7.187, "beta": 108.14}, "sites": [["N", "8f", 0.067, 0.2334, 0.3867], ["H", "8f", 0.0578, 0.4234, 0.8363], ["H", "8f", 0.1554, 0.1215, 0.5704], ["H", "8f", 0.1793, 0.3184, 0.0118], ["H", "8f", 0.2387, 0.3258, 0.7021], ["H", "8f", 0.2107, 0.3899, 0.2492], ["H", "8f", 0.263, 0.426, 0.0859], ["Cu", "4e", 0, 0.0751, 0.25], ["C", "8f", 0.0386, 0.3584, 0.3234], ["C", "8f", 0.0809, 0.477, 0.3912], ["C", "8f", 0.1366, 0.2243, 0.5223], ["C", "8f", 0.1548, 0.4679, 0.5267], ["C", "8f", 0.1819, 0.338, 0.5948], ["C", "8f", 0.2045, 0.4092, 0.0952], ["Br", "8f", 0.0832, 0.1014, 0.9448]], "relaxed_in": "r²SCAN+rVV10", "before_relaxation": {"source": "a measured one from the Crystallography Open Database", "space_group": "C2/c", "cell": {"a": 18.32, "b": 9.817, "c": 7.483, "beta": 107.86}, "sites": [["N", "8f", 0.0662, 0.2285, 0.3798], ["H", "8f", 0.059, 0.446, 0.845], ["H", "8f", 0.152, 0.134, 0.546], ["H", "8f", 0.176, 0.338, 0.058], ["H", "8f", 0.22, 0.324, 0.668], ["H", "8f", 0.224, 0.421, 0.211], ["H", "8f", 0.24, 0.41, 0.056], ["Cu", "4e", 0, 0.0696, 0.25], ["C", "8f", 0.0383, 0.3543, 0.3223], ["C", "8f", 0.0796, 0.4711, 0.3911], ["C", "8f", 0.1345, 0.221, 0.5117], ["C", "8f", 0.1516, 0.4628, 0.5228], ["C", "8f", 0.178, 0.3339, 0.5831], ["C", "8f", 0.1994, 0.4125, 0.0941], ["Br", "8f", 0.082, 0.1036, 0.9396]]}}, "values": {"formation_energy_eV_per_atom": -0.104, "energy_above_hull_meV_per_atom": 189, "cohesive_energy_eV_per_atom": 4.84, "band_gap_eV": 1.31, "gap_is_direct": false, "least_direct_gap_eV": 1.33, "density_g_per_cm3": 2.24, "volume_Å3_per_atom": 10.43, "magnetic_order": "ferromagnetic", "kind_of_order_is_decided_in_this_method": false, "net_moment_μB_per_formula_unit": 1.0, "covalent_groups_of_non_metals_per_formula_unit": {"C12H12N2": 1}, "dimensions_of_bonding": 1, "is_polar": false, "nearest_neighbours_Å": {"H–C": 1.08, "N–C": 1.33, "C–C": 1.38, "N–Cu": 2.02, "Cu–Br": 2.43}, "neighbours": {"N": "2 C at 1.33 and 1.35 Å (119° apart) and 1 Cu at 2.02 Å", "H1, H2, H3, H4, H5 and H6": "1 C at 1.08 to 1.10 Å", "Cu": "2 N at 2.02 Å (80° apart) and 4 Br (2 at 2.43 and 2 at 3.03 Å) [CuN₂Br₄ octahedron, uneven bonds, angles 80 to 97°]", "C1": "1 N at 1.35 Å and 2 C at 1.39 and 1.47 Å", "C2 and C5": "1 H at 1.08 Å and 2 C at 1.38 to 1.39 Å (C–C–C 120°)", "C3": "1 H at 1.08 Å, 1 N at 1.33 Å and 1 C at 1.38 Å (N–C–C 122°)", "C4": "3 C (2 at 1.39 and 1 at 1.49 Å)", "C6": "3 H (2 at 1.09 and 1 at 1.10 Å) and 1 C at 1.49 Å", "Br": "2 Cu at 2.43 and 3.03 Å (90° apart)"}, "shortest_distances_of_other_pairs_Å": {"Cu–C": 2.86, "Cu–Cu": 3.88}, "lowest_mixture_of_other_formulas": [{"formula": "NH4Br", "space_group": "P-43m", "share_of_atoms": 0.414, "formation_energy_eV_per_atom": -0.6, "structure_is_from": "the Materials Project"}, {"formula": "C", "share_of_atoms": 0.379}, {"formula": "CH4", "space_group": "I-43m", "share_of_atoms": 0.172, "formation_energy_eV_per_atom": -0.258, "structure_is_from": "the Materials Project"}, {"formula": "Cu", "share_of_atoms": 0.035}], "energy_above_that_mixture_meV_per_atom": 189}, "measured": ["The calculation began from the structure of COD 4320090 (Inorganic Chemistry, 2001, doi:10.1021/ic010229v)."], "notes_on_the_results": {"notes": ["DFT reaches this structure both by itself and after a learned potential has taken the relaxation's first steps. No distortion of lower symmetry was looked for, except any that an order of spins or orbitals brings, so the crystal may be unstable against one.", "Another state ties with parallel spins, which are shown by convention.", "The lowest orders that were compared lie within 1 meV per magnetic atom of each other, so in this method the crystal would order only below about 10 K, if at all, unless other pairs of spins couple more strongly.", "Its volume ends 6% smaller than in the measured structure from which it began. The calculation leaves out thermal and zero-point expansion.", "Through its 2 N and 4 Br, Cu shares edges with 2 Cu. That count leaves out C.", "The strongest bonds, judged by their lengths, form chains, and the shortest contact between those is H–H at 2.28 Å. Between atoms other than H it is C–C at 3.34 Å.", "The magnetic order is undecided, since the lowest states are too close to rank with confidence.", "The gap depends on the order: in r²SCAN+rVV10 and on the same k-points, another state, with opposed spins and no net moment, has a gap that is 0.06 eV wider.", "The band gap runs from the top of the valence bands at the zone-boundary point k = (1, 0, 0) in the majority spin to the bottom of the conduction bands at the zone-boundary point k = (0.5, 0.5, 0) in the other. The least direct gap within one spin lies at the zone-boundary point k = (0.5, 0.5, 0). Here k is in the reciprocal axes of the conventional cell."]}, "run_times": {"relaxation_and_ground_state": ["The learned potential PET-MAD, first guess at the structure, which DFT may not use (58 atoms): 45 s on 4 vCPUs (AMD EPYC).", "r²SCAN+rVV10 single point, 14 runs: from 5 s (58 atoms, 12 k-points, light settings) to 24 s (58 atoms, 24 k-points, spin-polarised) on 16 vCPUs, summing to 3.1 min.", "r²SCAN+rVV10 relaxation, 8 runs (spin-polarised): from 13 s (58 atoms, 24 k-points, 2 steps) to 81 s (58 atoms, 24 k-points, 18 steps) on 16 vCPUs, summing to 5.5 min.", "r²SCAN+rVV10 single point with band energies, 3 runs (58 atoms, 72 k-points, spin-polarised): from 43 s (bands at 57 k-points) to 55 s (bands at 10 k-points) on 16 vCPUs, summing to 2.5 min.", "Together these used 3.0 vCPU-hours."]}}